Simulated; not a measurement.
{"formula": "ScIr2", "space_group": "Fd-3m", "property": "relaxed structure and ground state", "method": {"name": "rev-vdW-DF2", "program": "VASP 6.6.1", "in_general": "The crystal is relaxed with density functional theory in VASP, a plane-wave PAW code, using rev-vdW-DF2, a nonlocal van der Waals functional, with spin. DFT starts from a learned potential's guess (PET-MAD or PET-OMat) where that lies near the starting structure, and from the starting structure too where the guess goes far. A few collinear magnetic orders are tried wherever a moment survives, and the relaxation keeps the starting symmetry unless such an order lowers it. All this is at 0 K, for perfectly ordered crystals, without zero-point energy, spin–orbit coupling or a Hubbard U. VASP gives the energies, forces and stresses, and our own optimiser moves the atoms and the cell, with the stress corrected for the finite cutoff."}, "values": {"volume_Å3_per_atom": 16.66, "density_g_per_cm3": 14.27, "formation_energy_eV_per_atom": -0.743, "band_gap_eV": 0.0, "magnetic_order": "none"}, "structure": {"origin_choice": 2, "cell": {"a": 7.367}, "sites": [["Sc", "8a", 0.125, 0.125, 0.125], ["Ir", "16d", 0.5, 0.5, 0.5]], "relaxed_in": "rev-vdW-DF2", "starting_structure": "a measured one from the Crystallography Open Database", "before_relaxation": {"space_group": "Fd-3m", "origin_choice": 2, "cell": {"a": 7.348}, "sites": [["Sc", "8a", 0.125, 0.125, 0.125], ["Ir", "16d", 0.5, 0.5, 0.5]]}}, "measured": ["Measured at an unlisted temperature: a = 7.348 Å (Compton and Matthias, Acta Crystallographica 12, 651, 1959; COD 2310175). The relaxed volume is 0.8% larger."], "notes_on_the_results": {"notes": ["Relaxed ScIr₂: space group Fd-3m, 6 atoms in the primitive cell, 16.66 Å³ per atom, 14.27 g/cm³", "Neighbours: Sc has 12 Ir at 3.05 Å and 4 Sc at 3.19 Å. Ir has 6 Ir at 2.60 Å and 6 Sc at 3.05 Å [icosahedron].", "Formation energy: −0.743 eV per atom, from hcp Sc (space group P6_3/mmc) and fcc Ir (space group Fm-3m).", "Magnetism: no moments. No lower state came from starting with parallel or opposed spins.", "Band gap (rev-vdW-DF2): none, so it is a metal. The density of states at the Fermi level, averaged over about 0.1 eV, is 0.62 per eV per atom."]}, "run_times": {"this_calculation": ["VASP, rev-vdW-DF2 single point, 9 runs: from 26 s (6 atoms, 6×6×6 k-mesh, light settings) to 3.0 min (12 atoms, 108 k-points, spin-polarised, light settings) on 16 vCPUs (AMD EPYC), summing to 9.1 min.", "The learned potential PET-OMat, finite-difference Hessian to precondition DFT's relaxation (6 atoms): 12 s on 4 vCPUs (AMD EPYC).", "VASP, rev-vdW-DF2 relaxation (6 atoms, 6×6×6 k-mesh, 3 steps): 58 s on 16 vCPUs (AMD EPYC).", "VASP, rev-vdW-DF2 single point with band energies (6 atoms, 432 k-points, bands at 51 k-points): 67 s on 16 vCPUs (AMD EPYC).", "Together these used 3.0 vCPU-hours."]}}